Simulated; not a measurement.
{"formula": "Nb3In", "space_group": "Pm-3n", "property": "Bader charges", "method": {"name": "r²SCAN, with Bader's analysis of the density", "program": "our DFT code", "known_error": "In our tests on over 100 crystals, our DFT code's and VASP's mean charges of an element differed by 0.01 e in the median, and by about 0.3 e at most, in perchlorates, where our DFT code's match a calculation with all the electrons."}, "notes": ["A Bader charge is not an oxidation state: in a salt it's usually smaller, and in an alloy it also counts how the atoms share the space.", "Our own script averages the atoms' charges, and gives any maximum of the density on a bond between two like atoms of a non-metal or metalloid to those atoms.", "Electrons between the atoms, as in an electride, count as an atom's unless the density has a maximum there.", "The remaining notes are on the crystal's structure and ground state.", "A real form can lie above another if it is made at high pressure or temperature. DFT can also misrank two forms, as r²SCAN puts rutile above anatase, and hcp Co above bcc."], "structure": {"cell": {"a": 5.306}, "sites": [["Nb", "6c", 0.25, 0, 0.5], ["In", "2a", 0, 0, 0]], "relaxed_in": "r²SCAN", "starting_structure": "a measured one from the Crystallography Open Database"}, "values": {"mean_charges_e": {"Nb": 0.26, "In": -0.79}, "mean_basin_volumes_Å3": {"Nb": 18.0, "In": 20.7}}, "ground_state": {"method": "r²SCAN", "program": "our DFT code", "energy_above_hull_meV_per_atom": 33, "magnetic_order": "none"}, "notes_on_the_results": {"notes": ["The remaining notes are on the crystal's structure and ground state.", "The crystal lies 33 meV per atom above another structure of this formula, one from Alexandria in space group P4/mmm."]}, "run_times": {"this_property": ["Our DFT code, r²SCAN single point with Bader charges (8 atoms, 686 k-points): 7 s on 4 vCPUs (AMD EPYC)."]}}